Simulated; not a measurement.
{"formula": "Na3V(SO4)3", "space_group": "P-1", "property": "refractive index and optical absorption", "method": {"name": "r²SCAN+U by independent particles, moved to HSE06's gap, without excitons, local fields, phonons or spin–orbit coupling", "program": "dft", "known_error": "We have no test on magnets, and in our tests on 54 other crystals with direct gaps over 1.2 eV, it missed the refractive index measured below the gap by 3% on average."}, "notes": ["The onsets share the error of HSE06's gap. In our tests on seven magnetic oxides of Ti or V, HSE06's gap was 0.9 to 2.2 eV wider than the measured one.", "Coordinates of k are in the reciprocal axes of the conventional cell.", "The remaining notes are on the crystal's structure and ground state.", "In our tests on oxides, the gap in r²SCAN with a U missed measured ones by 0.5 eV on average, and was about as often too wide as too narrow.", "r²SCAN+U can choose the wrong magnetic order, or give one to a crystal that really has none.", "With a U, an order of the d orbitals can distort a crystal far more than it really does."], "caution": "Some of these results are doubtful; see the notes after them.", "structure": {"cell": {"a": 8.141, "b": 8.339, "c": 8.416, "alpha": 106.9, "beta": 107.84, "gamma": 107.6}, "sites": [["Na", "2i", 0.1288, 0.2676, 0.6489], ["Na", "2i", 0.2565, 0.6437, 0.113], ["Na", "2i", 0.3691, 0.8983, 0.7402], ["V", "1a", 0, 0, 0], ["V", "1h", 0.5, 0.5, 0.5], ["S", "2i", 0.0431, 0.396, 0.2584], ["S", "2i", 0.2525, 0.0406, 0.3955], ["S", "2i", 0.4172, 0.2836, 0.0724], ["O", "2i", 0.0165, 0.758, 0.9235], ["O", "2i", 0.0255, 0.6766, 0.6258], ["O", "2i", 0.0264, 0.4731, 0.7873], ["O", "2i", 0.0631, 0.9947, 0.2495], ["O", "2i", 0.2087, 0.9849, 0.5332], ["O", "2i", 0.2585, 0.4962, 0.3442], ["O", "2i", 0.2756, 0.1185, 0.071], ["O", "2i", 0.3235, 0.3771, 0.9835], ["O", "2i", 0.3566, 0.952, 0.3193], ["O", "2i", 0.3661, 0.2479, 0.4885], ["O", "2i", 0.45, 0.5924, 0.7266], ["O", "2i", 0.471, 0.7861, 0.0123]], "relaxed_in": "r²SCAN+U (U = 1 eV on V)", "starting_structure": "a measured one from the Crystallography Open Database"}, "values": {"refractive_index_at_long_wavelengths": 1.61, "electronic_permittivity": 2.6, "refractive_index_at_589_nm": 1.63, "refractive_index_at_589_nm_by_polarisation": {"at 24° from c": 1.62, "at 14° from b": 1.63, "at 55° from a": 1.65}, "birefringence_at_long_wavelengths": 0.021, "birefringence_at_589_nm": 0.03, "abbe_number": 39, "onset_of_direct_absorption_at_1_per_μm_eV": 3.12, "onset_above_band_gap_eV": 0.16, "onset_of_direct_absorption_at_10_per_μm_eV": 4.99, "direct_absorption_at_589_nm_per_μm": 0, "efficiency_of_an_ideal_solar_cell_0.5_μm_thick_by_direct_absorption_percent": 1.4}, "ground_state": {"method": "r²SCAN+U", "program": "dft", "energy_above_hull_meV_per_atom": 0, "magnetic_order": "ferromagnetic", "kind_of_order_is_decided_in_this_method": false}, "notes_on_the_results": {"notes": ["Every transition is moved up by 1.63 eV, which makes the least direct gap 2.97 eV, as in HSE06. That is also its band gap, to within 0.02 eV.", "The transition across r²SCAN+U's least direct gap, at the zone-boundary point k = (0.5, 0, −0.5), is forbidden or nearly so: its Kane energy 2|p|²/m is under 0.01 eV. No transition at that point up to 3.0 eV higher has a mean Kane energy of 1 eV.", "Some polarisation reaches 1 per μm at 2.98 eV, but from 3.23 to 3.89 eV none does, and only at 4.84 eV do they all. The first polarisation lies at 58° from b and the last at 14° from c, 70° apart. In between, the strongest absorption falls back to 0.00 per μm, at 4.23 eV.", "Up to 10 eV, the mean ε₂, smoothed, has peaks of 0.55 at 5.0 eV, 0.91 at 7.0 eV, 1.1 at 7.8 eV and 1.0 at 8.6 eV.", "Sunlight (AM1.5G) offers 2.1 mA/cm² above the band gap of 2.96 eV, of which a film 500 nm thick on a mirror, with no reflection at its front, absorbs 0.6. With only the radiative loss of a perfect absorber with that gap, a film's efficiency would be 1.4%. That is as uncertain as the absorption near the edge.", "The shift exceeds the gap that it corrects, so the strength of the absorption near the edge is uncertain. Where that absorption is strong, the index is uncertain too, even at long wavelengths. In a magnet one shift for all transitions is crude, and those within an ion's own shell, which colour many such crystals, are missing.", "A weaker band lies below the main absorption, and the onset at 1 per μm may be either's.", "The remaining notes are on the crystal's structure and ground state.", "The crystal's relaxation began in space group R-3 with 38 atoms in the primitive cell, and didn't keep that symmetry.", "The magnetic order is undecided, since the lowest states are too close to rank with confidence.", "The gap depends on the order: in r²SCAN+U and on the same k-points, another state, with opposed spins and no net moment, has a gap that is 0.07 eV wider."]}, "run_times": {"this_property": ["HSE06 single point with band energies (38 atoms, 3×3×3 k-mesh, bands at 7 k-points, spin-polarised): 1.8 min on 32 vCPUs (AMD EPYC).", "r²SCAN+U single point with independent-particle optics, 2 runs (38 atoms, 96 k-points, spin-polarised): 3.0 min (1 k-point for the optics, 58 empty bands) and 70 min (115 empty bands) on 16 vCPUs (AMD EPYC).", "Together these used 20 vCPU-hours."]}}